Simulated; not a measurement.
{"material": "Pb(111) on Y₂SiO₅(001) (X2 oxyorthosilicate structure)", "family": "metal films on oxides and halides", "design": {"metal": "Pb(111)", "substrate": "Y2SiO5(001)"}, "interface": "Pb(111) on Y₂SiO₅(001) (X2 oxyorthosilicate structure)", "metal_structure": "fcc", "model": "A clean film on a clean face, at 0 K. It is strained to a common cell with at least six of its atoms to a layer, and never to a smaller one or a multiple of that, even where the two lattices match, so it usually meets the face at many different sites. The work of adhesion is the work to part them, or twice the metal's surface energy if that is less. The contact angle follows from it by the Young–Dupré equation.", "method": "r²SCAN+rVV10 with PAW at 450 eV, in the DFT code. The learned potential PET-MAD searched for the face's reconstruction and the film's placing, and DFT relaxed the lowest that it found, with the ceramic's lower half held and the film's outer layers rigid. There is no dipole correction. Each material's crystal and surface energy, and an insulator's band edges, were calculated once beforehand, and aren't among this design's timed runs.", "check_against_measurements": {"summary": "The work of adhesion was compared with published wetting, mostly read at second hand (Harding 1970, Ogino 1973, Li 1992, Gladkikh 2015, and others). Nearly all is of liquid drops, whose works were divided by 0.78, the median ratio of the liquids' measured tensions to the calculated surface energies. On 46 pairs, changes were 0.73 J/m² off, against 0.84 for predicting none, but changes of substrate alone were no better than predicting none, and Fe, Co and Ni on silica came out about 1 J/m² too low. So the least change is supported only for a change of metal. A single contact angle, fitted to all pairs, does better, at 0.60. Pairs that reacted in the laboratory were left out, though some are allowed here, such as Ti on MgO. The angle was not scored, and the height and the barrier are unchecked. Three pairs that were found later, on Y₂O₃ and BaTiO₃, were missed by 0.4 to 0.6 J/m², and leave those figures nearly as they are. Only 16 of the listed crystals were compared, so the rest are unchecked, as are films of Sb, Bi and compounds.", "properties": {"work of adhesion": {"bar": "missed, with an error in a change of 0.73 J/m² where at most 0.45 was allowed, and 73% of signs right where 80% were needed", "least_change_taken_as_resolved": "0.8 J/m²"}}, "failed": {"a work of adhesion's change between two substrates": "an error in a change of 0.68 J/m², against a bar of 0.45 and 0.60 for predicting no change"}}, "work_of_adhesion_J_per_m2": 0.58, "work_to_part_J_per_m2": 0.58, "work_to_part_before_sides_relax_J_per_m2": 1.01, "work_to_part_by_PET_MAD_J_per_m2": 0.45, "given_back_as_sides_relax_J_per_m2": {"film": 0.27, "ceramic": 0.15}, "contact_angle_degrees": 76, "metal_surface_energy_J_per_m2": 0.47, "ceramic_surface_energy_mean_of_both_faces_J_per_m2": 1.57, "first_layer_above_highest_ceramic_atom_angstrom": 2.57, "first_layer_to_nearest_ceramic_atom": {"Pb–Y": {"least_angstrom": 3.25, "mean_angstrom": 3.74, "film_atoms": 14, "film_atoms_near_the_least": 4, "near_means_within_angstrom": 0.35}, "Pb–O": {"least_angstrom": 2.37, "mean_angstrom": 3.32, "film_atoms": 14, "film_atoms_near_the_least": 3, "near_means_within_angstrom": 0.35}, "Pb–Si": {"least_angstrom": 3.61, "mean_angstrom": 4.56, "film_atoms": 14, "film_atoms_near_the_least": 3, "near_means_within_angstrom": 0.35}}, "in_the_top_angstrom_of_a_cell_of_the_bare_face": "4 O and 1 Y", "area_angstrom2": 144.6, "film_principal_strains": [0.0347, -0.0607], "angle_as_laid_between_film_shortest_in_plane_bond_and_face_shortest_repeat_degrees": 8.2, "k_mesh": [2, 2, 1], "electron_barrier_with_HSE06_edges_eV": 2.88, "ceramic_HSE06_gap_on_its_mesh_eV": 6.59, "barrier_range_over_the_middle_atoms_eV": 0.72, "barrier_definition": "The bulk's HSE06 conduction edge, lined up on the electrostatic potential at the slab's middle atoms, less the slab's r²SCAN+rVV10 Fermi level. The range is the span of those atoms' line-ups. That span is between single sites of a thin, relaxed slab, and isn't the mean's error. In 173 test designs the innermost atoms alone moved the mean by at most about 0.25 eV.", "bulk_HSE06_and_r2SCAN_edges_seconds_on_16_CPUs": 223, "crystals": ["Y₂SiO₅ is indexed in C2/c, with a = 14.403 Å, b = 6.693 Å, c = 10.373 Å, β = 122.2°, as DFT relaxed it. It started from the Crystallography Open Database's entry 1542007, which PET-MAD relaxed first."], "structure_relaxed_by_PET_MAD": {"cell_angstrom": [[-10.761, 6.069, 0.0], [-2.3, -12.139, 0.0], [0.0, 0.0, 30.224]], "elements": ["Y", "Y", "Y", "O", "O", "O", "O", "O", "O", "O", "O", "O", "Y", "Y", "Y", "O", "O", "O", "O", "O", "O", "Si", "Si", "Si", "Si", "Si", "Si", "O", "O", "O", "O", "O", "O", "Y", "Y", "Y", "O", "O", "O", "O", "O", "O", "O", "O", "O", "Y", "Y", "Y", "Y", "Y", "Y", "O", "O", "O", "O", "O", "O", "O", "O", "O", "Y", "Y", "Y", "O", "O", "O", "O", "O", "O", "Si", "Si", "Si", "Si", "Si", "Si", "O", "O", "O", "O", "O", "O", "Y", "Y", "Y", "O", "O", "O", "O", "O", "O", "O", "O", "O", "Y", "Y", "Y", "Pb", "Pb", "Pb", "Pb", "Pb", "Pb", "Pb", "Pb", "Pb", "Pb", "Pb", "Pb", "Pb", "Pb", "Pb", "Pb", "Pb", "Pb", "Pb", "Pb", "Pb", "Pb", "Pb", "Pb", "Pb", "Pb", "Pb", "Pb", "Pb", "Pb", "Pb", "Pb", "Pb", "Pb", "Pb", "Pb", "Pb", "Pb", "Pb", "Pb", "Pb", "Pb", "Pb", "Pb", "Pb", "Pb", "Pb", "Pb", "Pb", "Pb", "Pb", "Pb", "Pb", "Pb", "Pb", "Pb"], "positions_angstrom": [[-3.881, -7.128, 5.669], [-9.522, 5.011, 5.669], [-6.701, -1.059, 5.669], [-8.947, -0.247, 5.5], [-6.126, -6.316, 5.5], [-1.006, -0.247, 5.5], [-2.956, -9.04, 5.752], [-8.597, 3.099, 5.752], [-5.777, -2.97, 5.752], [-11.09, -5.138, 6.25], [-5.97, 0.931, 6.25], [-3.149, -5.138, 6.25], [-7.146, -4.426, 6.514], [-4.325, -10.495, 6.514], [-9.966, 1.644, 6.514], [-10.925, -1.92, 6.462], [-8.105, -7.99, 6.462], [-2.985, -1.92, 6.462], [-8.233, -2.395, 6.711], [-5.413, -8.464, 6.711], [-11.054, 3.674, 6.711], [-9.483, -1.318, 6.63], [-6.663, -7.388, 6.63], [-1.542, -1.318, 6.63], [-10.447, -5.522, 7.696], [-5.326, 0.547, 7.696], [-2.506, -5.522, 7.696], [-2.897, -7.14, 7.769], [-10.838, -7.14, 7.769], [-5.717, -1.07, 7.769], [-8.87, -5.231, 7.824], [-3.75, 0.838, 7.824], [-11.691, 0.838, 7.824], [-12.323, -3.008, 7.683], [-7.203, 3.062, 7.683], [-4.382, -3.008, 7.683], [-9.261, -0.473, 8.027], [-6.441, -6.542, 8.027], [-1.32, -0.473, 8.027], [-6.436, -3.737, 8.432], [-3.616, -9.806, 8.432], [-9.256, 2.332, 8.432], [-11.341, -4.798, 8.832], [-6.22, 1.272, 8.832], [-3.4, -4.798, 8.832], [-7.558, -1.705, 9.018], [-4.737, -7.774, 9.018], [-10.378, 4.365, 9.018], [-7.448, -5.257, 9.638], [-2.322, 0.816, 9.641], [-10.286, 0.82, 9.634], [-11.746, -2.303, 9.767], [-8.878, -8.351, 9.717], [-3.79, -2.296, 9.722], [-8.606, -3.232, 10.331], [-5.775, -9.325, 10.325], [-0.651, -3.226, 10.326], [-8.48, -0.283, 10.537], [-5.702, -6.401, 10.557], [-0.494, -0.256, 10.572], [-10.646, -4.015, 10.9], [-5.515, 2.064, 10.881], [-2.735, -4.003, 10.972], [-3.352, -7.883, 10.968], [-8.954, 4.269, 10.916], [-6.159, -1.801, 10.946], [-9.304, -5.988, 10.905], [-4.191, 0.079, 10.894], [-1.373, -5.986, 10.928], [-1.76, -7.604, 10.968], [-9.662, -7.603, 10.917], [-4.564, -1.536, 10.917], [-5.53, -5.706, 12.019], [-2.699, -11.734, 12.053], [-8.354, 0.368, 12.01], [-6.838, -4.692, 12.04], [-4.02, -10.75, 12.065], [-9.632, 1.402, 12.033], [-12.065, -4.967, 12.382], [-6.944, 1.054, 12.296], [-4.13, -5.041, 12.285], [-7.803, -2.691, 12.29], [-5.021, -8.751, 12.304], [-10.596, 3.416, 12.25], [-11.715, -1.994, 12.321], [-8.867, -8.102, 12.261], [-3.73, -2.022, 12.244], [-9.393, -4.104, 12.938], [-4.294, 1.933, 12.957], [-1.378, -4.055, 12.96], [-8.858, -0.783, 13.065], [-6.048, -6.86, 13.082], [-0.892, -0.779, 13.084], [-8.302, -6.11, 13.088], [-3.2, -0.044, 13.071], [-11.128, 0.019, 13.077], [-15.308, -9.533, 15.076], [-18.513, -7.709, 15.342], [-10.962, -13.308, 16.062], [-13.372, -6.784, 15.884], [-16.313, -5.341, 16.264], [-19.136, -4.406, 14.486], [-12.079, -9.893, 16.034], [-14.301, -2.752, 15.657], [-17.606, -2.002, 16.172], [-10.092, -7.106, 15.79], [-14.314, -12.626, 16.144], [-17.755, -11.713, 15.736], [-18.608, 1.64, 16.091], [-11.063, -4.056, 14.56], [-14.445, -10.512, 18.698], [-17.631, -9.392, 18.15], [-20.818, -8.823, 18.962], [-12.208, -7.931, 18.855], [-15.416, -7.026, 18.886], [-18.81, -6.19, 18.24], [-11.158, -11.279, 18.874], [-13.25, -4.27, 18.328], [-16.485, -3.639, 19.04], [-19.684, -2.604, 18.698], [-13.282, -13.964, 18.885], [-14.308, -1.023, 18.628], [-17.456, 0.031, 18.826], [-10.037, -5.326, 18.54], [-13.151, -12.127, 21.864], [-16.39, -11.26, 21.864], [-19.629, -10.393, 21.864], [-10.957, -9.526, 21.864], [-14.196, -8.659, 21.864], [-17.435, -7.792, 21.864], [-20.674, -6.925, 21.864], [-12.001, -6.058, 21.864], [-15.24, -5.191, 21.864], [-18.479, -4.324, 21.864], [-9.807, -3.457, 21.864], [-13.046, -2.59, 21.864], [-16.285, -1.723, 21.864], [-19.524, -0.856, 21.864], [-16.007, -9.237, 24.724], [-19.246, -8.37, 24.724], [-11.724, -13.572, 24.724], [-13.812, -6.636, 24.724], [-17.051, -5.769, 24.724], [-20.29, -4.902, 24.724], [-12.768, -10.104, 24.724], [-14.857, -3.168, 24.724], [-18.096, -2.301, 24.724], [-10.574, -7.503, 24.724], [-14.962, -12.705, 24.724], [-18.201, -11.838, 24.724], [-19.14, 1.168, 24.724], [-11.618, -4.035, 24.724]]}, "structure_relaxed_by_DFT": {"cell_angstrom": [[-10.761, 6.069, 0.0], [-2.3, -12.139, 0.0], [0.0, 0.0, 30.224]], "elements": ["Y", "Y", "Y", "O", "O", "O", "O", "O", "O", "O", "O", "O", "Y", "Y", "Y", "O", "O", "O", "O", "O", "O", "Si", "Si", "Si", "Si", "Si", "Si", "O", "O", "O", "O", "O", "O", "Y", "Y", "Y", "O", "O", "O", "O", "O", "O", "O", "O", "O", "Y", "Y", "Y", "Y", "Y", "Y", "O", "O", "O", "O", "O", "O", "O", "O", "O", "Y", "Y", "Y", "O", "O", "O", "O", "O", "O", "Si", "Si", "Si", "Si", "Si", "Si", "O", "O", "O", "O", "O", "O", "Y", "Y", "Y", "O", "O", "O", "O", "O", "O", "O", "O", "O", "Y", "Y", "Y", "Pb", "Pb", "Pb", "Pb", "Pb", "Pb", "Pb", "Pb", "Pb", "Pb", "Pb", "Pb", "Pb", "Pb", "Pb", "Pb", "Pb", "Pb", "Pb", "Pb", "Pb", "Pb", "Pb", "Pb", "Pb", "Pb", "Pb", "Pb", "Pb", "Pb", "Pb", "Pb", "Pb", "Pb", "Pb", "Pb", "Pb", "Pb", "Pb", "Pb", "Pb", "Pb", "Pb", "Pb", "Pb", "Pb", "Pb", "Pb", "Pb", "Pb", "Pb", "Pb", "Pb", "Pb", "Pb", "Pb"], "positions_angstrom": [[-3.881, -7.128, 5.669], [-9.522, 5.011, 5.669], [-6.701, -1.059, 5.669], [-8.947, -0.247, 5.5], [-6.126, -6.316, 5.5], [-1.006, -0.247, 5.5], [-2.956, -9.04, 5.752], [-8.597, 3.099, 5.752], [-5.777, -2.97, 5.752], [-11.09, -5.138, 6.25], [-5.97, 0.931, 6.25], [-3.149, -5.138, 6.25], [-7.146, -4.426, 6.514], [-4.325, -10.495, 6.514], [-9.966, 1.644, 6.514], [-10.925, -1.92, 6.462], [-8.105, -7.99, 6.462], [-2.985, -1.92, 6.462], [-8.233, -2.395, 6.711], [-5.413, -8.464, 6.711], [-11.054, 3.674, 6.711], [-9.483, -1.318, 6.63], [-6.663, -7.388, 6.63], [-1.542, -1.318, 6.63], [-10.447, -5.522, 7.696], [-5.326, 0.547, 7.696], [-2.506, -5.522, 7.696], [-2.897, -7.14, 7.769], [-10.838, -7.14, 7.769], [-5.717, -1.07, 7.769], [-8.87, -5.231, 7.824], [-3.75, 0.838, 7.824], [-11.691, 0.838, 7.824], [-12.323, -3.008, 7.683], [-7.203, 3.062, 7.683], [-4.382, -3.008, 7.683], [-9.261, -0.473, 8.027], [-6.441, -6.542, 8.027], [-1.32, -0.473, 8.027], [-6.436, -3.737, 8.432], [-3.616, -9.806, 8.432], [-9.256, 2.332, 8.432], [-11.341, -4.798, 8.832], [-6.22, 1.272, 8.832], [-3.4, -4.798, 8.832], [-7.558, -1.705, 9.018], [-4.737, -7.774, 9.018], [-10.378, 4.365, 9.018], [-7.457, -5.255, 9.644], [-2.33, 0.82, 9.644], [-10.296, 0.821, 9.639], [-11.739, -2.3, 9.742], [-8.879, -8.355, 9.711], [-3.783, -2.298, 9.704], [-8.601, -3.241, 10.319], [-5.776, -9.331, 10.309], [-0.648, -3.232, 10.315], [-8.482, -0.29, 10.501], [-5.698, -6.403, 10.528], [-0.485, -0.238, 10.518], [-10.644, -4.01, 10.918], [-5.517, 2.06, 10.895], [-2.728, -4.002, 10.982], [-3.35, -7.901, 10.939], [-8.959, 4.253, 10.895], [-6.158, -1.822, 10.918], [-9.312, -5.995, 10.893], [-4.201, 0.07, 10.87], [-1.383, -5.994, 10.911], [-1.76, -7.61, 10.944], [-9.669, -7.607, 10.909], [-4.565, -1.543, 10.897], [-5.526, -5.732, 12.004], [-2.692, -11.761, 12.02], [-8.358, 0.337, 11.987], [-6.833, -4.717, 12.021], [-4.016, -10.779, 12.033], [-9.642, 1.362, 12.003], [-12.058, -5.001, 12.363], [-6.949, 1.026, 12.272], [-4.12, -5.072, 12.27], [-7.79, -2.719, 12.285], [-5.012, -8.782, 12.291], [-10.575, 3.378, 12.252], [-11.714, -2.013, 12.293], [-8.888, -8.108, 12.26], [-3.737, -2.035, 12.226], [-9.37, -4.129, 12.926], [-4.285, 1.906, 12.932], [-1.366, -4.082, 12.941], [-8.856, -0.83, 13.023], [-6.048, -6.9, 13.044], [-0.889, -0.828, 13.02], [-8.297, -6.133, 13.091], [-3.196, -0.064, 13.058], [-11.134, -0.014, 13.079], [-15.32, -9.541, 15.066], [-18.611, -7.788, 15.276], [-10.987, -13.33, 16.133], [-13.409, -6.738, 15.895], [-16.384, -5.404, 16.244], [-19.167, -4.474, 14.509], [-12.032, -9.91, 15.923], [-14.221, -2.926, 15.616], [-17.566, -2.124, 16.123], [-10.083, -7.181, 15.86], [-14.406, -12.584, 16.152], [-17.755, -11.798, 15.775], [-18.641, 1.598, 16.088], [-11.051, -4.137, 14.601], [-14.506, -10.501, 18.726], [-17.599, -9.314, 18.026], [-20.768, -8.847, 18.907], [-12.106, -7.975, 18.641], [-15.318, -6.976, 18.824], [-18.823, -6.229, 18.178], [-11.175, -11.232, 18.76], [-13.129, -4.309, 18.296], [-16.353, -3.593, 18.944], [-19.552, -2.639, 18.712], [-13.174, -13.977, 18.785], [-14.205, -1.016, 18.598], [-17.338, 0.07, 18.658], [-9.975, -5.384, 18.595], [-13.162, -12.054, 21.668], [-16.401, -11.187, 21.668], [-19.64, -10.32, 21.668], [-10.967, -9.453, 21.668], [-14.206, -8.586, 21.668], [-17.445, -7.719, 21.668], [-20.684, -6.852, 21.668], [-12.012, -5.985, 21.668], [-15.251, -5.118, 21.668], [-18.49, -4.251, 21.668], [-9.817, -3.384, 21.668], [-13.056, -2.516, 21.668], [-16.295, -1.649, 21.668], [-19.534, -0.782, 21.668], [-16.017, -9.164, 24.528], [-19.256, -8.297, 24.528], [-11.734, -13.499, 24.528], [-13.823, -6.563, 24.528], [-17.062, -5.696, 24.528], [-20.301, -4.829, 24.528], [-12.778, -10.031, 24.528], [-14.867, -3.094, 24.528], [-18.106, -2.227, 24.528], [-10.584, -7.43, 24.528], [-14.973, -12.632, 24.528], [-18.212, -11.765, 24.528], [-19.151, 1.241, 24.528], [-11.628, -3.962, 24.528]]}, "notes_on_the_results": {"warnings": ["In every placing that PET-MAD tried, some atom left its layer, so this interface is not abrupt."]}, "run_times": ["search of a film's placings with PET-MAD (152 atoms): 157 s on 16 vCPUs (AMD EPYC).", "r²SCAN+rVV10 relaxation of a slab, 5 runs (56 to 152 atoms): 69 to 482 s each on 16 vCPUs (AMD EPYC, Intel Xeon).", "r²SCAN+rVV10 levels of a slab (152 atoms): 115 s on 16 vCPUs (AMD EPYC)."]}